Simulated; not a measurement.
{"formula": "Np4PuS10", "space_group": "I4/m", "property": "magnetic ground state among collinear orders", "method": {"name": "r²SCAN", "program": "dft", "known_error": "On compounds of Ce, Yb and the actinides in our tests, it told rightly whether a magnet has a net moment or is an antiferromagnet in 29 of 41, and gave moments to 30 of 43 that have no magnetic order."}, "notes": ["The moments are spins alone, and a site's is that within a sphere whose radius is about 0.4 of its atom's shortest bond.", "A label such as S1 counts that element's sites, in the structure's order.", "The values with spin–orbit coupling rest on a further run, with no atom moved and the spins started along c. All the others leave it out. A small change in an actinide's spin doesn't show that the coupling matters little.", "A partly filled 5f shell has several states in r²SCAN, and a calculation can end in one that is up to 0.1 eV per atom above the lowest, with another gap and another ranking of the magnetic orders.", "The moments on neptunium and plutonium are the spins alone, without the orbital moment, which opposes the spin and is usually as large or larger. The real moments on neptunium and plutonium, and their order, may be quite different, or they may vanish. With five 5f electrons plutonium's real moment is about 1 μB at most, and with six it is zero, so a larger spin here doesn't mean a larger real moment.", "r²SCAN puts the filled 5f levels of neptunium and plutonium too high and the empty ones too low, so the real gap may be much wider than r²SCAN's."], "caution": "Some of these results are doubtful; see the notes after them.", "values": {"magnetic_order": "ferromagnetic", "kind_of_order_is_decided_in_this_method": false, "net_moment_μB_per_formula_unit": 16.0, "magnetisation_T": 0.55, "site_moments_μB": {"Np": 2.95, "Pu": 4.16, "S1": -0.08, "S2": -0.1}, "with_spin_orbit": {"sizes_of_spin_moments_μB": {"Np": 2.8, "Pu": 3.96}, "net_spin_moment_μB_per_formula_unit": 15.35}, "without_it_on_the_same_k_points": {"sizes_of_spin_moments_μB": {"Np": 2.95, "Pu": 4.16}, "net_spin_moment_μB_per_formula_unit": 16.0}, "list_of_orders": [{"order": "parallel spins", "energy_meV_per_magnetic_atom": 0}, {"order": "spins opposed in 1/4 of the Np–Pu pairs at 4.57 Å, 1/4 of the Np–Np pairs at 4.59 Å and 1/4 of the Np–Pu pairs at 4.60 Å", "energy_meV_per_magnetic_atom": 1.6}, {"order": "spins opposed in half of the Np–Pu pairs at 4.57 Å, 4/9 of the Np–Np pairs at 4.59 Å and none of the Np–Pu pairs at 4.60 Å", "energy_meV_per_magnetic_atom": 6.8}, {"order": "Np opposed to Pu (spins opposed in all of the Np–Pu pairs at 4.57 Å, none of the Np–Np pairs at 4.59 Å and all of the Np–Pu pairs at 4.60 Å)", "energy_meV_per_magnetic_atom": 12.7}]}, "structure": {"cell": {"a": 10.236, "c": 6.523}, "sites": [["Np", "8h", 0.2001, 0.3994, 0], ["Pu", "2a", 0, 0, 0], ["S", "4d", 0, 0.5, 0.25], ["S", "16i", 0.0999, 0.1995, 0.2512]], "relaxed_in": "r²SCAN", "starting_structure": "a calculated one from the Alexandria database"}, "ground_state": {"method": "r²SCAN", "program": "dft", "energy_above_hull_meV_per_atom": 24}, "notes_on_the_results": {"notes": ["By their coarse meshes of k-points, the list's energies can be several meV off.", "The magnetic order is undecided, since the lowest states are too close to rank with confidence. One of them has opposed spins and no net moment, and the values are for another.", "This is the lowest state found from ten collinear starts. The list's distances and energies, per Np or Pu atom, are from rougher runs with fewer k-points, on the structure relaxed from parallel spins. With the two compared states relaxed and with the full k-points, the best other state lies 0.6 meV per Np or Pu atom higher. The best other state turns over less often than the simplest orders do, as with two layers up and two down, or unevenly, as with one spin in four. Against parallel spins, the lowest of the simplest lies at +5.1 meV per Np or Pu atom with the full k-points. The gap depends on the order: in r²SCAN and on the same k-points, another state, with opposed spins and no net moment, has a gap that is 0.34 eV wider. The list leaves out further states, from +9.7 up."]}}